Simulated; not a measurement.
{"formula": "Rb3Ac2PuS6", "space_group": "C2/m", "property": "electric field gradients and quadrupole couplings", "method": {"name": "r²SCAN+rVV10", "program": "dft", "known_error": "In our tests on 74 crystals, none a known magnet or with a U, 83 quadrupole couplings lay typically 10% from the measured ones, but small ones can be far off, and in four salts with nearly degenerate d orbitals Fe's Mössbauer splittings were mostly 1.6 to 3 times too large."}, "notes": ["The gradients are for atoms at rest. Vzz is the tensor's principal value of largest size. A coupling is the size of eQVzz/h, for the isotope's tabulated quadrupole moment Q (Stone, IAEA, INDC(NDS)-0833, 2021). A site's number counts its element's sites in the structure's order.", "Spin–orbit coupling is left out, which can move the gradients at and beside Pu. In our tests it moved some heavy elements' by next to nothing, and Bi's in Bi₂Se₃ by over half.", "We haven't compared a gradient at Ac with measurement, so the known error doesn't cover it.", "The gradients are those of the magnetic state, whose order, uneven filling of the orbitals or slight distortion can give a site a gradient or an asymmetry that the structure's symmetry forbids. Where it makes a site's atoms differ, the largest is given. An NQR line leaves out the hyperfine field of that order, which would split it.", "The remaining notes are on the crystal's structure and ground state.", "A partly filled 5f shell has several states in r²SCAN, and a calculation can end in one that is up to 0.1 eV per atom above the lowest, with another gap and another ranking of the magnetic orders.", "r²SCAN puts the filled 5f levels of plutonium too high and the empty ones too low, so the real gap may be much wider than r²SCAN's.", "With spin–orbit coupling a gap in r²SCAN+rVV10 is usually too narrow, so it needn't be nearer the real one than the gap without.", "r²SCAN+rVV10 can choose the wrong magnetic order, or give one to a crystal that really has none."], "caution": "The crystal's structure or ground state is in some doubt; see the notes after the results.", "values": {"sites": {"Rb1": {"Vzz_1e21_V_per_m2": -4.64, "asymmetry": 0.13, "Vzz_axis": "at 41° to its shortest bond (to S)", "isotope": "87Rb", "quadrupole_coupling_size_MHz": 15.0, "highest_NQR_line_MHz": 7.51}, "Rb2": {"Vzz_1e21_V_per_m2": -4.18, "asymmetry": 0.01, "Vzz_axis": "at 39° to its shortest bond (to S)", "isotope": "87Rb", "quadrupole_coupling_size_MHz": 13.5, "highest_NQR_line_MHz": 6.74}, "Ac": {"Vzz_1e21_V_per_m2": 17.3, "asymmetry": 0.01}, "Pu": {"Vzz_1e21_V_per_m2": null}, "S1": {"Vzz_1e21_V_per_m2": 0.86, "asymmetry": 0.27, "isotope": "33S", "quadrupole_coupling_size_MHz": 1.45, "highest_NQR_line_MHz": 0.733}, "S2": {"Vzz_1e21_V_per_m2": 1.25, "asymmetry": 0.1, "isotope": "33S", "quadrupole_coupling_size_MHz": 2.1, "highest_NQR_line_MHz": 1.05}}}, "structure": {"cell": {"a": 7.541, "b": 13.023, "c": 8.013, "beta": 108.28}, "sites": [["Rb", "2a", 0, 0, 0], ["Rb", "4g", 0, 0.3322, 0], ["Ac", "4h", 0, 0.1666, 0.5], ["Pu", "2d", 0, 0.5, 0.5], ["S", "4i", 0.2484, 0, 0.7031], ["S", "8j", 0.2272, 0.3406, 0.7029]], "relaxed_in": "r²SCAN+rVV10", "starting_structure": "a calculated one from the Alexandria database"}, "ground_state": {"method": "r²SCAN+rVV10", "program": "dft", "energy_above_hull_meV_per_atom": 9, "magnetic_order": "antiferromagnetic", "kind_of_order_is_decided_in_this_method": false}, "notes_on_the_results": {"notes": ["In 10²¹ V/m², Vzz comes out as +11.9 (asymmetry 0.44) at Pu. That isn't given as a value, since the f shell may be partly filled, and this calculation can't be relied on for which of its orbitals are filled.", "The remaining notes are on the crystal's structure and ground state.", "The ground state's moments on plutonium are the spins alone, without the orbital moments that spin–orbit coupling brings. The real moments on plutonium, and their order, may be quite different, or they may vanish.", "The spins lie 7.5 Å or more apart and hardly couple, so they would be paramagnetic at all but the lowest temperatures."]}, "run_times": {"this_property": ["r²SCAN+rVV10 single point with electric field gradients (24 atoms, 72 k-points, spin-polarised): 2.1 min on 16 vCPUs (Intel Xeon)."]}}